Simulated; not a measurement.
{"formula": "Cs4VPo4", "space_group": "P4_2/nmc", "property": "Bader charges", "method": {"name": "r²SCAN+rVV10, with Bader's analysis of the density", "program": "our DFT code", "known_error": "In our tests on over 100 crystals, our DFT code's and VASP's mean charges of an element differed by 0.01 e in the median, and by about 0.3 e at most, in perchlorates, where our DFT code's match a calculation with all the electrons."}, "notes": ["A Bader charge is not an oxidation state: in a salt it's usually smaller, and in an alloy it also counts how the atoms share the space.", "Our own script averages the atoms' charges, and gives any maximum of the density on a bond between two like atoms of a non-metal or metalloid to those atoms.", "The values leave out spin–orbit coupling.", "The remaining notes are on the crystal's structure and ground state.", "Nearly all the compounds of Po from which the hull is built are copies of like elements' compounds, so a missing competing phase is likelier than usual.", "The ground state's band edges weren't searched for again with spin–orbit coupling, so its gap with that may be too wide. The ground state's two gaps alone don't show whether spin–orbit coupling has inverted the bands.", "Without spin–orbit coupling, the gap in r²SCAN+rVV10 of a compound of Pb, Bi or Po can be far wider than the real one, as it is in PbTe and Bi₂Te₃.", "With spin–orbit coupling a gap in r²SCAN+rVV10 is usually too narrow, unless the bands are inverted, so it needn't be nearer the real one than the gap without.", "r²SCAN+rVV10 can choose the wrong magnetic order, or give one to a crystal that really has none."], "caution": "The crystal's structure or ground state is in some doubt; see the notes after the results.", "values": {"mean_charges_e": {"Cs": 0.75, "V": 1.1, "Po": -1.03}, "mean_basin_volumes_Å3": {"Cs": 44.1, "V": 14.2, "Po": 64.6}}, "structure": {"origin_choice": 2, "cell": {"a": 10.747, "c": 7.978}, "sites": [["Cs", "8g", 0.25, 0.0272, 0.5872], ["V", "2a", 0.75, 0.25, 0.75], ["Po", "8g", 0.25, 0.5409, 0.0719]], "relaxed_in": "r²SCAN+rVV10", "starting_structure": "a guess, made by putting other elements into another crystal's structure, with its cell estimated from like compounds, by learned potentials and a fit to DFT's volumes"}, "ground_state": {"method": "r²SCAN+rVV10", "program": "our DFT code", "energy_above_hull_meV_per_atom": 38, "magnetic_order": "antiferromagnetic", "kind_of_order_is_decided_in_this_method": false}, "notes_on_the_results": {"notes": ["The basins leave out 3% of the cell, where the density is under 0.001 electrons per bohr³.", "The remaining notes are on the crystal's structure and ground state.", "The magnetic order is undecided, since the lowest states are too close to rank with confidence. The spins lie 8.0 Å or more apart and hardly couple, so they would be paramagnetic at all but the lowest temperatures.", "The gap depends on the order: in r²SCAN+rVV10 and on the same k-points, another state, with a net moment of 1.0 μB per formula unit, has a gap that is 0.09 eV narrower."]}, "run_times": {"this_property": ["Our DFT code, r²SCAN+rVV10 single point with Bader charges (36 atoms, 32 k-points, spin-polarised): 7.2 min on 16 vCPUs (Intel Xeon)."]}}